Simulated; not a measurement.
{"material": "amorphous SiO₂/largely crystalline HfO₂ with an oxide layer of 75% Ta and 25% B", "family": "dipole layers between amorphous silica and largely crystalline hafnia", "design": {"dopant": "Ta", "codopant": "B", "share": 25}, "added_cations_1e14_per_cm2": {"B": 1.81, "Ta": 5.44}, "method": "Learned potentials made this structure. NEP89 quenched the two films, and PET-MAD relaxed them, and then, with every mass set to 25 u, melted the middle of the stack at 5000 K, held it at 3200 K for 4.5 ps, cooled it to 1400 K in 9 ps and then to 100 K, and relaxed it. r²SCAN at 500 eV (PAW, Γ point, dipole correction) then relaxed it for up to 12 steps, towards 0.12 eV/Å. Atoms tagged 0 stayed where the potentials put them, and those tagged 2 moved as one body. The undoped stacks' and crystalline oxides' values were calculated beforehand in the DFT code, with the same PAW files. A threshold shift is the vacuum step of a blank, which is the same stack with a layer of HfO₂, less this stack's.", "check_against_measurements": "This method missed its check: for six elements, differences between mean shifts were 0.32 V off, where 0.25 was allowed and predicting no change gives 0.44. That supports a large change's direction, and not its size. The other quantities are unchecked.", "limits": "There is no silicon channel, gate metal or fixed charge, and the layer was put at the interface by hand. The potentials have no explicit long-range electrostatics. PET-MAD's energies favour large dipoles more than r²SCAN's do, so it probably exaggerates differences between layers. The slab's free faces can set its gap. The melt's height is fixed by an assumed volume for each oxide, which the added thickness mostly repeats.", "note": "This is one small glass. Its step scatters from glass to glass by 0.6 to 1.2 V, depending on the layer, so only the mean of many is a prediction. A state's shares are as the DFT code divides it among the atoms, and another division would give other shares.", "zero_of_the_shifts": "The blank only adds HfO₂ to HfO₂, which should shift nothing, yet its vacuum step lies 0.26 ± 0.05 V from that of the stack with no layer, for an unknown cause. So the zero of these shifts is unsure by about that much, and those from the blank were mostly more negative than the measured ones. This layer's mean shift is negative from the blank and positive from the stack with no layer, so the calculation doesn't show which way it moves a threshold.", "threshold_shift_of_all_cells_V": {"mean": -0.189, "standard_error": 0.071, "cells": 127, "mean_from_the_stack_with_no_layer": 0.075}, "r2SCAN": {"vacuum_step_hafnia_less_silica_eV": -1.317, "slab_gap_eV": 3.798, "highest_filled_state_shares": {"Si": 0.0, "O": 0.95, "Hf": 0.05, "B": 0.0, "Ta": 0.0}, "lowest_empty_state_shares": {"Si": 0.01, "O": 0.37, "Hf": 0.05, "B": 0.02, "Ta": 0.57}, "threshold_shift_V": -0.524, "largest_force_left_eV_per_angstrom": 0.067, "dopants": {"B": {"effective_coordination_number": 3.0, "oxygen_bond_angstrom": 1.377, "share_of_its_oxygens_on_Si": 0.33, "share_of_its_oxygens_on_Hf": 0.17}, "Ta": {"effective_coordination_number": 4.79, "oxygen_bond_angstrom": 1.912, "share_of_its_oxygens_on_Si": 0.21, "share_of_its_oxygens_on_Hf": 0.46}}, "Si_O_Si_bridges": 44, "oxygens_on_one_Si": 8, "O_O_bonds": 0}, "structure_from_the_learned_potentials": {"cell_angstrom": [10.5, 10.5, 30.0], "elements": "Si O O O O Si Si O O O Si O Si O O Si Si O Si Si O O O O O O O Si O O Si O O O O O O O Si O Si Si O O Si O Si O O O O Si O O O O Si O O O Si O O Si O O Si O O Si Si Si O O O O Hf O O Hf Hf O O O O O Hf O O O O O Hf O O O Hf O O O O O O Hf O O Hf Hf Hf O O O O O Hf O O Hf Hf Hf O O Hf O O Hf O O O O Hf Hf O O Hf O Hf O Hf Hf O Hf Hf O O O O O B O Ta Ta Ta Ta O O Ta O O O O O O O O O O O Ta B", "tags": "11111010010010001101010101001101001111001001101010010010000111100101101111211121121112111212112221221111212212122111111222222121212211222212222211111111111111111111111111", "positions_angstrom": [[7.684, 3.214, 14.116], [7.237, 7.299, 13.753], [3.179, 8.77, 10.9], [8.891, 9.428, 12.634], [2.257, 5.321, 13.482], [1.683, 9.349, 6.139], [9.092, 6.982, 9.814], [3.358, 4.165, 8.735], [4.925, 0.256, 5.897], [8.426, 8.397, 10.33], [9.61, 0.079, 6.323], [5.833, 0.377, 8.363], [3.318, 1.765, 11.663], [0.012, 7.313, 9.015], [5.95, 8.423, 5.567], [5.747, 9.278, 8.633], [8.226, 2.066, 10.209], [2.585, 3.118, 12.128], [7.364, 8.308, 6.411], [6.32, 1.313, 12.102], [2.105, 6.207, 7.982], [0.17, 4.273, 12.492], [8.967, 1.576, 6.145], [0.375, 9.799, 14.084], [4.511, 8.769, 7.688], [5.549, 8.587, 10.055], [7.072, 8.589, 7.995], [4.584, 9.181, 6.094], [8.815, 0.585, 10.571], [2.404, 0.482, 12.068], [1.116, 0.447, 8.444], [4.752, 1.546, 12.407], [8.209, 4.13, 6.836], [3.106, 8.949, 5.416], [9.993, 7.276, 13.636], [1.873, 3.548, 15.051], [6.715, 2.187, 10.79], [6.684, 10.254, 11.733], [8.014, 2.541, 7.067], [8.266, 6.064, 8.736], [8.176, 9.742, 11.246], [0.682, 6.831, 7.611], [0.907, 7.991, 6.532], [0.838, 8.695, 11.821], [5.61, 7.48, 13.73], [1.533, 2.036, 8.429], [10.277, 8.73, 13.015], [8.243, 2.182, 8.639], [1.794, 5.174, 10.656], [2.145, 10.183, 7.451], [6.48, 2.259, 6.66], [1.926, 9.702, 11.193], [10.131, 0.107, 7.881], [10.202, 5.732, 6.955], [7.278, 1.853, 13.309], [7.892, 6.78, 6.242], [8.597, 5.654, 7.186], [3.987, 2.076, 7.469], [8.492, 9.428, 6.004], [9.202, 5.986, 11.105], [1.731, 4.49, 12.16], [3.883, 6.452, 9.917], [9.07, 3.312, 10.774], [5.31, 1.259, 7.101], [0.48, 10.253, 5.445], [3.547, 1.865, 10.058], [3.064, 2.584, 8.667], [1.235, 10.322, 9.893], [4.973, 7.318, 12.251], [2.675, 5.5, 9.302], [4.383, 7.723, 10.788], [9.223, 4.527, 11.83], [3.472, 1.966, 16.516], [7.283, 6.302, 16.254], [1.961, 9.274, 22.77], [6.559, 8.831, 17.279], [7.133, 9.306, 19.311], [8.869, 8.207, 18.991], [8.96, 9.274, 22.769], [3.719, 9.653, 19.078], [1.869, 6.545, 20.449], [3.711, 8.948, 24.583], [5.172, 8.345, 19.606], [1.42, 5.749, 18.522], [1.839, 0.098, 19.056], [1.957, 1.302, 22.569], [0.063, 4.078, 19.024], [0.241, 5.301, 20.842], [3.713, 5.755, 20.86], [5.46, 4.023, 22.769], [7.149, 2.698, 20.72], [8.961, 4.026, 22.772], [5.554, 6.611, 20.448], [0.676, 8.426, 17.645], [3.71, 1.255, 24.523], [0.209, 6.508, 24.534], [3.712, 10.387, 23.052], [0.817, 0.727, 16.405], [7.21, 6.506, 24.528], [1.961, 4.026, 22.767], [8.943, 5.404, 18.922], [7.213, 0.136, 20.914], [3.714, 0.103, 20.911], [5.42, 1.616, 20.421], [0.213, 3.696, 24.582], [0.263, 7.876, 20.651], [5.46, 7.802, 24.159], [0.209, 10.389, 23.053], [7.315, 4.122, 19.258], [7.209, 3.696, 24.584], [5.977, 2.873, 18.394], [0.209, 8.95, 24.582], [8.958, 1.302, 22.572], [3.71, 2.608, 20.381], [5.366, 2.642, 16.547], [7.206, 5.336, 20.922], [0.246, 2.679, 20.544], [8.925, 1.527, 20.452], [8.967, 6.781, 20.425], [8.96, 7.802, 24.16], [8.961, 6.554, 22.575], [3.712, 6.506, 24.531], [5.46, 2.551, 24.158], [5.458, 1.301, 22.572], [0.21, 1.256, 24.525], [1.997, 1.607, 20.424], [7.208, 8.948, 24.583], [8.891, 2.899, 18.88], [5.458, 6.549, 22.575], [8.924, 0.148, 18.97], [8.96, 2.551, 24.158], [1.959, 7.803, 24.163], [5.495, 0.285, 18.914], [1.951, 8.298, 15.614], [0.211, 5.141, 23.06], [5.461, 9.273, 22.767], [3.711, 5.14, 23.058], [7.211, 1.255, 24.53], [0.035, 9.419, 19.358], [7.211, 5.138, 23.057], [1.959, 6.554, 22.578], [1.96, 2.551, 24.155], [7.212, 10.389, 23.056], [3.71, 3.697, 24.583], [6.085, 0.872, 15.891], [7.239, 7.836, 20.764], [4.506, 4.473, 16.636], [4.011, 7.185, 17.209], [9.677, 3.998, 15.776], [6.49, 3.576, 15.13], [1.687, 2.411, 16.611], [5.401, 9.7, 16.158], [8.624, 6.92, 15.017], [0.5, 9.405, 15.903], [9.264, 8.488, 15.862], [1.694, 2.814, 18.456], [2.124, 7.07, 17.211], [3.78, 9.818, 17.04], [10.485, 3.642, 16.839], [5.995, 5.718, 18.621], [2.58, 7.928, 19.174], [8.082, 4.38, 13.006], [5.027, 6.423, 14.799], [9.023, 3.023, 15.067], [9.578, 5.321, 15.447], [2.01, 5.752, 15.854], [5.291, 8.939, 14.417], [0.12, 0.174, 20.974], [5.419, 6.034, 16.659], [2.059, 4.887, 14.778]]}, "structure_after_r2SCAN": {"cell_angstrom": [10.5, 10.5, 30.0], "elements": "Si O O O O Si Si O O O Si O Si O O Si Si O Si Si O O O O O O O Si O O Si O O O O O O O Si O Si Si O O Si O Si O O O O Si O O O O Si O O O Si O O Si O O Si O O Si Si Si O O O O Hf O O Hf Hf O O O O O Hf O O O O O Hf O O O Hf O O O O O O Hf O O Hf Hf Hf O O O O O Hf O O Hf Hf Hf O O Hf O O Hf O O O O Hf Hf O O Hf O Hf O Hf Hf O Hf Hf O O O O O B O Ta Ta Ta Ta O O Ta O O O O O O O O O O O Ta B", "tags": "11111010010010001101010101001101001111001001101010010010000111100101101111211121121112111212112221221111212212122111111222222121212211222212222211111111111111111111111111", "positions_angstrom": [[7.736, 3.219, 14.105], [7.266, 7.319, 13.698], [3.225, 8.813, 10.842], [8.961, 9.445, 12.614], [2.278, 5.358, 13.455], [1.683, 9.349, 6.139], [9.098, 6.971, 9.816], [3.358, 4.165, 8.735], [4.925, 0.256, 5.897], [8.43, 8.376, 10.344], [9.61, 0.079, 6.323], [5.833, 0.377, 8.363], [3.346, 1.77, 11.661], [0.012, 7.313, 9.015], [5.95, 8.423, 5.567], [5.747, 9.278, 8.633], [8.249, 2.055, 10.206], [2.629, 3.13, 12.136], [7.364, 8.308, 6.411], [6.353, 1.31, 12.112], [2.105, 6.207, 7.982], [0.2, 4.253, 12.491], [8.967, 1.576, 6.145], [0.455, 9.814, 14.034], [4.511, 8.769, 7.688], [5.584, 8.574, 10.052], [7.072, 8.589, 7.995], [4.584, 9.181, 6.094], [8.831, 0.569, 10.548], [2.428, 0.488, 12.064], [1.116, 0.447, 8.444], [4.781, 1.546, 12.402], [8.209, 4.13, 6.836], [3.106, 8.949, 5.416], [10.038, 7.283, 13.609], [1.88, 3.592, 15.014], [6.745, 2.179, 10.798], [6.721, 10.25, 11.756], [8.014, 2.541, 7.067], [8.266, 6.064, 8.736], [8.203, 9.734, 11.245], [0.682, 6.831, 7.611], [0.907, 7.991, 6.532], [0.901, 8.67, 11.796], [5.635, 7.485, 13.698], [1.533, 2.036, 8.429], [10.342, 8.731, 12.989], [8.243, 2.182, 8.639], [1.797, 5.167, 10.651], [2.145, 10.183, 7.451], [6.48, 2.259, 6.66], [1.959, 9.712, 11.176], [10.131, 0.107, 7.881], [10.202, 5.732, 6.955], [7.305, 1.855, 13.32], [7.892, 6.78, 6.242], [8.597, 5.654, 7.186], [3.987, 2.076, 7.469], [8.492, 9.428, 6.004], [9.235, 5.962, 11.09], [1.756, 4.492, 12.158], [3.884, 6.454, 9.914], [9.117, 3.284, 10.768], [5.31, 1.259, 7.101], [0.48, 10.253, 5.445], [3.557, 1.868, 10.055], [3.064, 2.584, 8.667], [1.234, 10.333, 9.896], [4.977, 7.316, 12.23], [2.675, 5.5, 9.302], [4.398, 7.728, 10.77], [9.259, 4.507, 11.816], [3.495, 2.018, 16.478], [7.313, 6.354, 16.222], [1.972, 9.366, 22.725], [6.573, 8.885, 17.244], [7.146, 9.374, 19.276], [8.888, 8.282, 18.959], [8.97, 9.366, 22.724], [3.74, 9.73, 19.026], [1.882, 6.622, 20.395], [3.722, 9.04, 24.538], [5.179, 8.42, 19.584], [1.432, 5.82, 18.482], [1.857, 0.161, 19.015], [1.968, 1.393, 22.524], [0.088, 4.15, 18.985], [0.259, 5.381, 20.799], [3.723, 5.846, 20.824], [5.471, 4.114, 22.724], [7.169, 2.786, 20.692], [8.972, 4.118, 22.727], [5.564, 6.682, 20.404], [0.682, 8.479, 17.596], [3.721, 1.347, 24.478], [0.22, 6.599, 24.489], [3.723, 10.479, 23.007], [0.838, 0.787, 16.354], [7.221, 6.598, 24.483], [1.972, 4.118, 22.722], [8.964, 5.475, 18.888], [7.218, 0.22, 20.866], [3.726, 0.181, 20.862], [5.447, 1.691, 20.381], [0.224, 3.788, 24.537], [0.293, 7.956, 20.598], [5.471, 7.893, 24.114], [0.22, 10.481, 23.008], [7.339, 4.193, 19.225], [7.22, 3.788, 24.539], [6.014, 2.925, 18.359], [0.22, 9.041, 24.537], [8.969, 1.394, 22.527], [3.735, 2.681, 20.345], [5.398, 2.676, 16.523], [7.224, 5.419, 20.881], [0.27, 2.758, 20.507], [8.947, 1.606, 20.408], [8.987, 6.857, 20.38], [8.97, 7.894, 24.115], [8.972, 6.645, 22.53], [3.722, 6.598, 24.486], [5.47, 2.642, 24.113], [5.469, 1.393, 22.528], [0.221, 1.348, 24.48], [2.022, 1.679, 20.381], [7.219, 9.039, 24.538], [8.912, 2.97, 18.845], [5.469, 6.641, 22.53], [8.942, 0.225, 18.929], [8.971, 2.642, 24.113], [1.97, 7.895, 24.118], [5.507, 0.358, 18.865], [1.972, 8.342, 15.581], [0.221, 5.233, 23.015], [5.472, 9.364, 22.722], [3.722, 5.231, 23.013], [7.222, 1.347, 24.485], [0.051, 9.496, 19.317], [7.222, 5.23, 23.012], [1.97, 6.645, 22.533], [1.971, 2.643, 24.11], [7.222, 10.481, 23.011], [3.721, 3.789, 24.538], [6.084, 0.908, 15.842], [7.252, 7.91, 20.716], [4.533, 4.503, 16.608], [4.059, 7.246, 17.133], [9.717, 4.038, 15.731], [6.566, 3.608, 15.14], [1.71, 2.466, 16.586], [5.415, 9.733, 16.11], [8.646, 6.962, 14.976], [0.516, 9.465, 15.859], [9.273, 8.56, 15.789], [1.723, 2.873, 18.428], [2.161, 7.142, 17.162], [3.798, 9.867, 16.992], [10.513, 3.701, 16.811], [6.003, 5.771, 18.588], [2.616, 7.987, 19.101], [8.108, 4.374, 12.98], [5.068, 6.404, 14.75], [9.094, 3.038, 15.022], [9.597, 5.356, 15.402], [2.066, 5.795, 15.828], [5.301, 8.938, 14.384], [0.131, 0.253, 20.927], [5.448, 6.061, 16.62], [2.083, 4.93, 14.754]]}, "run_times": ["melt and quench of 2 cells with the learned potential PET-MAD, 64 runs (170 atoms): 2,229 to 7,857 s each on 4 vCPUs (AMD EPYC, Intel Xeon).", "r²SCAN relaxation, 128 runs (170 atoms): 117 to 1,176 s each on 16 vCPUs (AMD EPYC, Intel Xeon).", "HSE06 single point, 4 runs (170 atoms): 427 to 1,407 s each on 16 vCPUs (AMD EPYC, Intel Xeon)."]}